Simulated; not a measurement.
{"formula": "RbPbGaSe3", "space_group": "Cmcm", "property": "electric field gradients and quadrupole couplings", "method": {"name": "r²SCAN+rVV10", "program": "dft", "known_error": "In our tests on 74 crystals, 83 quadrupole couplings of various elements lay typically 10% from the measured ones, and within 25% four times in five, though small ones can be far off."}, "notes": ["The gradients are for atoms at rest. Vzz is the tensor's principal value of largest size. A coupling is the size of eQVzz/h, for the isotope's tabulated quadrupole moment Q (Stone, IAEA, INDC(NDS)-0833, 2021). A site's number counts its element's sites in the structure's order.", "Spin–orbit coupling is left out, which can move the gradients at and beside Pb. In our tests it moved some heavy elements' by next to nothing, and Bi's in Bi₂Se₃ by over half.", "We haven't compared a gradient at Pb with measurement, so the known error doesn't cover it."], "caution": "Some of these results are doubtful; see the notes after them.", "values": {"sites": {"Rb": {"Vzz_1e21_V_per_m2": 0.77, "asymmetry": 0.82, "isotope": "87Rb", "quadrupole_coupling_size_MHz": 2.48, "highest_NQR_line_MHz": 1.37}, "Pb": {"Vzz_1e21_V_per_m2": 12.8, "asymmetry": 0.08}, "Ga": {"Vzz_1e21_V_per_m2": -8.6, "asymmetry": 0.38, "Vzz_axis": "along c", "isotope": "69Ga", "quadrupole_coupling_size_MHz": 35.6, "highest_NQR_line_MHz": 18.2}, "Se1": {"Vzz_1e21_V_per_m2": 15.2, "asymmetry": 0.08}, "Se2": {"Vzz_1e21_V_per_m2": 21.2, "asymmetry": 0.36}}}, "structure": {"cell": {"a": 4.162, "b": 15.09, "c": 11.758}, "sites": [["Rb", "4c", 0, 0.2659, 0.25], ["Pb", "4a", 0, 0, 0], ["Ga", "4c", 0, 0.5519, 0.25], ["Se", "4c", 0, 0.9501, 0.25], ["Se", "8f", 0, 0.3653, 0.5793]], "relaxed_in": "r²SCAN+rVV10", "starting_structure": "a calculated one from the Open Quantum Materials Database"}, "ground_state": {"method": "r²SCAN+rVV10", "program": "dft", "energy_above_hull_meV_per_atom": 74, "magnetic_order": "none"}, "notes_on_the_results": {"notes": ["By Löwdin's projections, Ga's p orbital along the axis of Vzz holds 0.62 electrons, and the two across it 0.57 each on average. These counts move charge from anions to cations, so they compare only between sites with like neighbours, and to about 0.03 electron. In our tests an imbalance of under 0.2 electron followed the gradient poorly.", "Where the asymmetry is near 1, Vzz's sign and axis say little.", "The remaining notes are on the crystal's structure and ground state.", "Spin–orbit coupling narrows the gap in r²SCAN+rVV10 little, if at all. In our tests on such compounds of Pb, Bi or Po, that gap was typically 20 to 30% narrower than HSE06's, which may itself be too wide."]}, "run_times": {"this_property": ["r²SCAN+rVV10 single point with electric field gradients (12 atoms, 120 k-points): 13 s on 4 vCPUs (AMD EPYC).", "r²SCAN+rVV10 single point (12 atoms, 120 k-points): 18 s on 4 vCPUs (AMD EPYC).", "Together these used 2.1 vCPU-minutes."]}}